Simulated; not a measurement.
{"material": "Ag(001) on Sc₂Si₂O₇(110) (thortveitite structure)", "family": "metal films on oxides and halides", "design": {"metal": "Ag(001)", "substrate": "Sc2Si2O7(110)"}, "interface": "Ag(001) on Sc₂Si₂O₇(110) (thortveitite structure)", "metal_structure": "fcc", "model": "A clean film on a clean face, at 0 K. It is strained to a common cell with at least six of its atoms to a layer, and never to a smaller one or a multiple of that, even where the two lattices match, so it usually meets the face at many different sites. The work of adhesion is the work to part them, or twice the metal's surface energy if that is less. The contact angle follows from it by the Young–Dupré equation.", "method": "r²SCAN+rVV10 with PAW at 450 eV, in the DFT code. The learned potential PET-MAD searched for the face's reconstruction and the film's placing, and DFT relaxed the lowest that it found, with the ceramic's lower half held and the film's outer layers rigid. There is no dipole correction. Each material's crystal and surface energy, and an insulator's band edges, were calculated once beforehand, and aren't among this design's timed runs.", "check_against_measurements": {"summary": "The work of adhesion was compared with published wetting, mostly read at second hand (Harding 1970, Ogino 1973, Li 1992, Gladkikh 2015, and others). Nearly all is of liquid drops, whose works were divided by 0.78, the median ratio of the liquids' measured tensions to the calculated surface energies. On 46 pairs, changes were 0.73 J/m² off, against 0.84 for predicting none, but changes of substrate alone were no better than predicting none, and Fe, Co and Ni on silica came out about 1 J/m² too low. So the least change is supported only for a change of metal. A single contact angle, fitted to all pairs, does better, at 0.60. Pairs that reacted in the laboratory were left out, though some are allowed here, such as Ti on MgO. The angle was not scored, and the height and the barrier are unchecked. Three pairs that were found later, on Y₂O₃ and BaTiO₃, were missed by 0.4 to 0.6 J/m², and leave those figures nearly as they are. Only 16 of the listed crystals were compared, so the rest are unchecked, as are films of Sb, Bi and compounds.", "properties": {"work of adhesion": {"bar": "missed, with an error in a change of 0.73 J/m² where at most 0.45 was allowed, and 73% of signs right where 80% were needed", "least_change_taken_as_resolved": "0.8 J/m²"}}, "failed": {"a work of adhesion's change between two substrates": "an error in a change of 0.68 J/m², against a bar of 0.45 and 0.60 for predicting no change"}}, "work_of_adhesion_J_per_m2": 0.59, "work_to_part_J_per_m2": 0.59, "work_to_part_before_sides_relax_J_per_m2": 0.64, "work_to_part_by_PET_MAD_J_per_m2": 0.34, "given_back_as_sides_relax_J_per_m2": {"film": 0.01, "ceramic": 0.04}, "contact_angle_degrees": 123, "metal_surface_energy_J_per_m2": 1.29, "ceramic_surface_energy_mean_of_both_faces_J_per_m2": 1.24, "first_layer_above_highest_ceramic_atom_angstrom": 2.31, "first_layer_to_nearest_ceramic_atom": {"Ag–O": {"least_angstrom": 2.44, "mean_angstrom": 2.83, "film_atoms": 12, "film_atoms_near_the_least": 6, "near_means_within_angstrom": 0.35}, "Ag–Sc": {"least_angstrom": 3.02, "mean_angstrom": 3.53, "film_atoms": 12, "film_atoms_near_the_least": 7, "near_means_within_angstrom": 0.35}, "Ag–Si": {"least_angstrom": 3.35, "mean_angstrom": 3.81, "film_atoms": 12, "film_atoms_near_the_least": 3, "near_means_within_angstrom": 0.35}}, "in_the_top_angstrom_of_a_cell_of_the_bare_face": "2 O, 1 Sc and 1 Si", "area_angstrom2": 99.0, "film_principal_strains": [0.0283, -0.0337], "angle_as_laid_between_film_shortest_in_plane_bond_and_face_shortest_repeat_degrees": 27.7, "k_mesh": [3, 3, 1], "electron_barrier_with_HSE06_edges_eV": 1.73, "ceramic_HSE06_gap_on_its_mesh_eV": 6.42, "barrier_range_over_the_middle_atoms_eV": 0.28, "barrier_definition": "The bulk's HSE06 conduction edge, lined up on the electrostatic potential at the slab's middle atoms, less the slab's r²SCAN+rVV10 Fermi level. The range is the span of those atoms' line-ups. That span is between single sites of a thin, relaxed slab, and isn't the mean's error. In 173 test designs the innermost atoms alone moved the mean by at most about 0.25 eV.", "bulk_HSE06_and_r2SCAN_edges_seconds_on_16_CPUs": 15, "crystals": ["Sc₂Si₂O₇ is indexed in C2/m, with a = 6.503 Å, b = 8.477 Å, c = 4.677 Å, β = 102.8°, as DFT relaxed it. It started from the Crystallography Open Database's entry 1528085, which PET-MAD relaxed first."], "structure_relaxed_by_PET_MAD": {"cell_angstrom": [[8.635, 5.293, 0.0], [-1.436, 10.587, 0.0], [0.0, 0.0, 28.831]], "elements": ["O", "O", "O", "O", "O", "O", "O", "O", "Sc", "Sc", "Sc", "Sc", "Si", "Si", "Si", "Si", "O", "O", "O", "O", "O", "O", "O", "O", "O", "O", "O", "O", "Si", "Si", "Si", "Si", "Sc", "Sc", "Sc", "Sc", "O", "O", "O", "O", "O", "O", "O", "O", "O", "O", "O", "O", "O", "O", "O", "O", "Sc", "Sc", "Sc", "Sc", "Si", "Si", "Si", "Si", "O", "O", "O", "O", "O", "O", "O", "O", "O", "O", "O", "O", "Si", "Si", "Si", "Si", "Sc", "Sc", "Sc", "Sc", "O", "O", "O", "O", "O", "O", "O", "O", "Ag", "Ag", "Ag", "Ag", "Ag", "Ag", "Ag", "Ag", "Ag", "Ag", "Ag", "Ag", "Ag", "Ag", "Ag", "Ag", "Ag", "Ag", "Ag", "Ag", "Ag", "Ag", "Ag", "Ag", "Ag", "Ag", "Ag", "Ag", "Ag", "Ag", "Ag", "Ag", "Ag", "Ag", "Ag", "Ag", "Ag", "Ag", "Ag", "Ag", "Ag", "Ag", "Ag", "Ag", "Ag", "Ag", "Ag", "Ag"], "positions_angstrom": [[1.782, 2.841, 5.71], [1.063, 8.134, 5.71], [5.74, 8.134, 5.71], [5.022, 13.427, 5.71], [3.329, 11.156, 5.5], [4.047, 5.862, 5.5], [0.089, 0.569, 5.5], [-0.63, 5.862, 5.5], [2.635, 4.608, 6.15], [1.917, 9.902, 6.15], [6.594, 9.902, 6.15], [7.312, 4.608, 6.15], [1.006, 1.584, 6.372], [0.288, 6.877, 6.372], [4.964, 6.877, 6.372], [4.246, 12.171, 6.372], [0.656, 11.158, 7.137], [1.374, 5.864, 7.137], [6.051, 5.864, 7.137], [5.332, 11.158, 7.137], [0.073, 2.179, 7.575], [-0.645, 7.473, 7.575], [4.031, 7.473, 7.575], [3.313, 12.766, 7.575], [3.24, 4.307, 8.031], [2.522, 9.6, 8.031], [7.199, 9.6, 8.031], [6.481, 14.894, 8.031], [4.132, 3.122, 8.72], [3.414, 8.415, 8.72], [8.09, 8.415, 8.72], [7.372, 13.709, 8.72], [1.09, 10.814, 9.165], [1.808, 5.521, 9.165], [6.485, 5.521, 9.165], [5.766, 10.814, 9.165], [0.653, 3.803, 9.593], [-0.065, 9.096, 9.593], [4.612, 9.096, 9.593], [5.33, 3.803, 9.593], [3.183, 2.132, 9.595], [2.465, 7.425, 9.595], [7.142, 7.425, 9.595], [6.423, 12.718, 9.595], [1.134, 0.984, 10.61], [0.422, 6.27, 10.611], [5.096, 6.27, 10.594], [4.369, 11.568, 10.624], [2.897, 4.658, 10.775], [2.184, 9.954, 10.783], [6.854, 9.963, 10.79], [6.145, 15.247, 10.78], [1.79, 2.895, 11.078], [1.076, 8.187, 11.077], [5.746, 8.186, 11.074], [5.034, 13.48, 11.061], [-0.496, 5.309, 11.55], [-1.216, 10.602, 11.546], [3.453, 10.601, 11.56], [4.174, 5.312, 11.531], [0.369, 4.12, 12.27], [-0.324, 9.436, 12.268], [4.34, 9.427, 12.279], [5.044, 4.13, 12.257], [2.896, 11.575, 12.725], [3.639, 6.335, 12.658], [8.309, 6.297, 12.702], [7.625, 11.618, 12.7], [2.266, 2.56, 13.147], [1.574, 7.884, 13.136], [6.234, 7.858, 13.125], [5.514, 13.146, 13.102], [1.929, 12.16, 13.89], [2.667, 6.862, 13.847], [7.318, 6.849, 13.86], [6.628, 12.177, 13.849], [1.023, 3.824, 14.155], [0.334, 9.135, 14.146], [5.009, 9.116, 14.151], [5.716, 3.812, 14.115], [8.213, 7.819, 14.81], [7.497, 13.201, 14.772], [3.592, 7.808, 14.794], [2.846, 13.15, 14.802], [1.183, 10.909, 14.609], [1.913, 5.581, 14.486], [6.558, 5.582, 14.529], [5.893, 10.909, 14.54], [9.676, 19.568, 17.157], [8.48, 16.902, 17.077], [7.253, 14.235, 17.101], [8.363, 23.57, 17.17], [7.219, 20.932, 17.179], [5.963, 18.33, 17.111], [4.783, 15.642, 17.11], [12.226, 18.269, 17.127], [11.01, 15.586, 17.109], [4.623, 22.122, 17.087], [3.425, 19.546, 17.241], [10.88, 22.217, 17.103], [11.564, 20.241, 19.168], [10.343, 17.581, 19.172], [9.122, 14.951, 19.165], [10.207, 24.204, 19.222], [9.051, 21.563, 19.202], [7.829, 18.888, 19.185], [6.635, 16.263, 19.154], [5.424, 13.612, 19.157], [4.217, 10.992, 19.183], [6.482, 22.877, 19.183], [5.32, 20.236, 19.207], [4.127, 17.575, 19.184], [9.687, 19.57, 21.293], [8.487, 16.923, 21.293], [7.287, 14.276, 21.293], [8.369, 23.54, 21.293], [7.169, 20.893, 21.293], [5.969, 18.247, 21.293], [4.769, 15.6, 21.293], [12.205, 18.247, 21.293], [11.005, 15.6, 21.293], [4.651, 22.217, 21.293], [3.451, 19.57, 21.293], [10.887, 22.217, 21.293], [11.546, 20.232, 23.331], [10.346, 17.585, 23.331], [9.146, 14.938, 23.331], [10.228, 24.202, 23.331], [9.028, 21.555, 23.331], [7.828, 18.908, 23.331], [6.628, 16.262, 23.331], [5.428, 13.615, 23.331], [4.229, 10.968, 23.331], [6.51, 22.878, 23.331], [5.31, 20.232, 23.331], [4.11, 17.585, 23.331]]}, "structure_relaxed_by_DFT": {"cell_angstrom": [[8.635, 5.293, 0.0], [-1.436, 10.587, 0.0], [0.0, 0.0, 28.831]], "elements": ["O", "O", "O", "O", "O", "O", "O", "O", "Sc", "Sc", "Sc", "Sc", "Si", "Si", "Si", "Si", "O", "O", "O", "O", "O", "O", "O", "O", "O", "O", "O", "O", "Si", "Si", "Si", "Si", "Sc", "Sc", "Sc", "Sc", "O", "O", "O", "O", "O", "O", "O", "O", "O", "O", "O", "O", "O", "O", "O", "O", "Sc", "Sc", "Sc", "Sc", "Si", "Si", "Si", "Si", "O", "O", "O", "O", "O", "O", "O", "O", "O", "O", "O", "O", "Si", "Si", "Si", "Si", "Sc", "Sc", "Sc", "Sc", "O", "O", "O", "O", "O", "O", "O", "O", "Ag", "Ag", "Ag", "Ag", "Ag", "Ag", "Ag", "Ag", "Ag", "Ag", "Ag", "Ag", "Ag", "Ag", "Ag", "Ag", "Ag", "Ag", "Ag", "Ag", "Ag", "Ag", "Ag", "Ag", "Ag", "Ag", "Ag", "Ag", "Ag", "Ag", "Ag", "Ag", "Ag", "Ag", "Ag", "Ag", "Ag", "Ag", "Ag", "Ag", "Ag", "Ag", "Ag", "Ag", "Ag", "Ag", "Ag", "Ag"], "positions_angstrom": [[1.782, 2.841, 5.71], [1.063, 8.134, 5.71], [5.74, 8.134, 5.71], [5.022, 13.427, 5.71], [3.329, 11.156, 5.5], [4.047, 5.862, 5.5], [0.089, 0.569, 5.5], [-0.63, 5.862, 5.5], [2.635, 4.608, 6.15], [1.917, 9.902, 6.15], [6.594, 9.902, 6.15], [7.312, 4.608, 6.15], [1.006, 1.584, 6.372], [0.288, 6.877, 6.372], [4.964, 6.877, 6.372], [4.246, 12.171, 6.372], [0.656, 11.158, 7.137], [1.374, 5.864, 7.137], [6.051, 5.864, 7.137], [5.332, 11.158, 7.137], [0.073, 2.179, 7.575], [-0.645, 7.473, 7.575], [4.031, 7.473, 7.575], [3.313, 12.766, 7.575], [3.24, 4.307, 8.031], [2.522, 9.6, 8.031], [7.199, 9.6, 8.031], [6.481, 14.894, 8.031], [4.132, 3.122, 8.72], [3.414, 8.415, 8.72], [8.09, 8.415, 8.72], [7.372, 13.709, 8.72], [1.09, 10.814, 9.165], [1.808, 5.521, 9.165], [6.485, 5.521, 9.165], [5.766, 10.814, 9.165], [0.653, 3.803, 9.593], [-0.065, 9.096, 9.593], [4.612, 9.096, 9.593], [5.33, 3.803, 9.593], [3.183, 2.132, 9.595], [2.465, 7.425, 9.595], [7.142, 7.425, 9.595], [6.423, 12.718, 9.595], [1.135, 0.984, 10.573], [0.423, 6.272, 10.578], [5.097, 6.273, 10.55], [4.369, 11.571, 10.584], [2.901, 4.654, 10.751], [2.189, 9.948, 10.754], [6.861, 9.957, 10.762], [6.15, 15.241, 10.756], [1.778, 2.902, 11.102], [1.066, 8.194, 11.102], [5.736, 8.193, 11.094], [5.023, 13.488, 11.082], [-0.5, 5.32, 11.535], [-1.217, 10.614, 11.53], [3.45, 10.615, 11.538], [4.17, 5.331, 11.511], [0.372, 4.15, 12.266], [-0.321, 9.465, 12.267], [4.344, 9.46, 12.266], [5.046, 4.17, 12.252], [2.878, 11.634, 12.651], [3.623, 6.413, 12.574], [8.292, 6.361, 12.627], [7.598, 11.674, 12.632], [2.249, 2.58, 13.127], [1.558, 7.909, 13.122], [6.221, 7.888, 13.108], [5.49, 13.172, 13.088], [1.928, 12.183, 13.849], [2.675, 6.893, 13.807], [7.322, 6.88, 13.821], [6.619, 12.204, 13.814], [1.033, 3.846, 14.184], [0.338, 9.152, 14.18], [5.007, 9.147, 14.167], [5.713, 3.844, 14.138], [8.216, 7.84, 14.768], [7.486, 13.22, 14.732], [3.596, 7.831, 14.752], [2.839, 13.17, 14.753], [1.203, 10.93, 14.567], [1.949, 5.6, 14.432], [6.578, 5.611, 14.485], [5.9, 10.936, 14.504], [9.657, 19.566, 17.088], [8.472, 16.916, 17.034], [7.264, 14.252, 17.04], [8.366, 23.572, 17.097], [7.207, 20.926, 17.117], [5.95, 18.326, 17.068], [4.777, 15.618, 17.049], [12.236, 18.271, 17.061], [11.007, 15.585, 17.046], [4.625, 22.132, 17.05], [3.426, 19.552, 17.181], [10.882, 22.203, 17.061], [11.555, 20.239, 19.089], [10.344, 17.585, 19.088], [9.124, 14.955, 19.067], [10.203, 24.198, 19.141], [9.04, 21.57, 19.124], [7.833, 18.886, 19.108], [6.629, 16.265, 19.074], [5.426, 13.607, 19.076], [4.201, 10.987, 19.1], [6.489, 22.875, 19.103], [5.317, 20.238, 19.129], [4.122, 17.572, 19.101], [9.683, 19.57, 21.163], [8.483, 16.923, 21.163], [7.283, 14.276, 21.163], [8.365, 23.54, 21.163], [7.165, 20.893, 21.163], [5.965, 18.246, 21.163], [4.765, 15.6, 21.163], [12.201, 18.246, 21.163], [11.001, 15.6, 21.163], [4.647, 22.216, 21.163], [3.447, 19.57, 21.163], [10.883, 22.216, 21.163], [11.542, 20.231, 23.201], [10.342, 17.585, 23.201], [9.142, 14.938, 23.201], [10.224, 24.201, 23.201], [9.024, 21.555, 23.201], [7.824, 18.908, 23.201], [6.624, 16.261, 23.201], [5.424, 13.615, 23.201], [4.225, 10.968, 23.201], [6.506, 22.878, 23.201], [5.306, 20.231, 23.201], [4.106, 17.585, 23.201]]}, "run_times": ["search of a film's placings with PET-MAD (136 atoms): 74 s on 16 vCPUs (AMD EPYC).", "r²SCAN+rVV10 relaxation of a slab, 5 runs (48 to 136 atoms): 49 to 478 s each on 16 vCPUs (AMD EPYC, Intel Xeon).", "r²SCAN+rVV10 levels of a slab (136 atoms): 131 s on 16 vCPUs (Intel Xeon)."]}